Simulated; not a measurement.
{"formula": "NaTiNbSe4", "space_group": "Cm", "property": "band gap", "method": {"name": "HSE06, without phonons or spin–orbit coupling", "program": "dft", "known_error": "In our tests on 44 magnetic insulators of 3d metals, HSE06 missed the measured gap, mostly an edge of absorption, by 0.7 eV on average, and was usually too wide."}, "notes": ["Whether the gap is direct is judged in the zone of the magnetic cell, which is twice as large as the crystal's primitive cell and folds its bands.", "An atomic sphere holds only a third to three quarters of a 4d or 5d ion's spin.", "The remaining notes are on the crystal's structure and ground state.", "Without a U, r²SCAN can turn an insulating sulfide or selenide with moments into a metal, as r²SCAN did GaV₄S₈ in our tests, though most such metals had no gap in HSE06 either.", "r²SCAN can give a metal moments that are too large, or that the real one lacks, and can choose the wrong order."], "caution": "Some of these results are doubtful; see the notes after them.", "values": {"band_gap_eV": 0.3, "gap_type": "indirect", "least_direct_gap_eV": 0.36, "sizes_of_the_largest_moments_within_atomic_spheres_μB": {"Nb": 0.79, "Ti": 0.57}}, "structure": {"cell": {"a": 15.444, "b": 3.64, "c": 6.289, "beta": 110.96}, "sites": [["Na", "2a", 0, 0, 0], ["Ti", "2a", 0.2514, 0, 0.2865], ["Nb", "2a", 0.7488, 0, 0.73], ["Se", "2a", 0.1347, 0, 0.4927], ["Se", "2a", 0.3518, 0, 0.0183], ["Se", "2a", 0.6507, 0, 0.0099], ["Se", "2a", 0.863, 0, 0.5154]], "relaxed_in": "r²SCAN", "starting_structure": "a calculated one, made by putting other elements into a structure from the Materials Project or the Crystallography Open Database and relaxing it with the learned potential PET-OMat"}, "ground_state": {"method": "r²SCAN", "program": "dft", "energy_above_hull_meV_per_atom": 59, "band_gap_eV": 0.0, "magnetic_order": "antiferromagnetic", "kind_of_order_is_decided_in_this_method": false}, "notes_on_the_results": {"notes": ["HSE06 can hold up moments and open a false gap in a compound of a 4d or 5d metal that is really a metal, as many ruthenates and molybdates are.", "The remaining notes are on the crystal's structure and ground state.", "The crystal's relaxation moved far from the starting structure.", "The magnetic order is undecided, since the lowest states are too close to rank with confidence."]}, "run_times": {"this_property": ["HSE06 single point with band energies, 2 runs (14 atoms, 54 k-points, spin-polarised): 3.2 min (bands at 5 k-points) and 4.8 min (bands at 11 k-points) on 16 vCPUs (Intel Xeon).", "HSE06 single point with band energies (14 atoms, 54 k-points, bands at 11 k-points, spin-polarised): 1.9 min on 32 vCPUs (Intel Xeon).", "PBEsol+U single point, 8 runs (14 atoms, 12 k-points, spin-polarised): 11 to 27 s each on 4 vCPUs (Intel Xeon), summing to 2.3 min.", "PBEsol+U search for the lowest filling of the orbitals (14 atoms, 12 k-points, spin-polarised, light settings): 6.8 min on 4 vCPUs (Intel Xeon).", "Together these used 3.7 vCPU-hours."]}}